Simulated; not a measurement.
{"formula": "Er3BeCrS7", "space_group": "P6_3", "property": "Bader charges", "method": {"name": "r²SCAN, with Bader's analysis of the density", "program": "our DFT code", "known_error": "In our tests on ten compounds of lanthanides with 4f in the core, our DFT code's charge on the lanthanide was 0.03 to 0.08 e higher than VASP's, and no other element's differed by more."}, "notes": ["Sites are numbered by element in the order of the structure's list, and are given only where an element's atoms differ by 0.05 e or more.", "A Bader charge is not an oxidation state: in a salt it's usually smaller, and in an alloy it also counts how the atoms share the space.", "Our own script averages the atoms' charges, and gives any maximum of the density on a bond between two like atoms of a non-metal or metalloid to those atoms.", "The remaining notes are on the crystal's structure and ground state.", "Er is calculated as trivalent, with its 4f electrons held in the core, so their moment and levels are left out. Its PAW file is pslibrary's, regenerated with an added f projector that was set by agreement with VASP.", "r²SCAN can choose the wrong magnetic order, or give one to a crystal that really has none."], "caution": "The crystal's structure or ground state is in some doubt; see the notes after the results.", "values": {"mean_charges_e": {"Er": 1.99, "Be": 1.68, "Cr": 1.35, "S": -1.28}, "charges_of_unlike_sites_e": {"S1": -1.37, "S2": -1.17, "S3": -1.37}, "mean_basin_volumes_Å3": {"Er": 14.9, "Be": 2.0, "Cr": 9.3, "S": 25.4}}, "structure": {"cell": {"a": 9.484, "c": 5.999}, "sites": [["Er", "6c", 0.1549, 0.3958, 0], ["Be", "2b", "1/3", "2/3", 0.4129], ["Cr", "2a", 0, 0, 0.3344], ["S", "2b", "1/3", "2/3", 0.764], ["S", "6c", 0.099, 0.2291, 0.5907], ["S", "6c", 0.0999, 0.5791, 0.2767]], "relaxed_in": "r²SCAN", "starting_structure": "a calculated one from the Materials Project"}, "ground_state": {"method": "r²SCAN", "program": "our DFT code", "energy_above_hull_meV_per_atom": 55, "magnetic_order_without_4f_moments": "antiferromagnetic"}, "notes_on_the_results": {"notes": ["The remaining notes are on the crystal's structure and ground state.", "Without a U, the gap in r²SCAN of a compound with moments on an open d shell can be several times too narrow."]}, "run_times": {"this_property": ["Our DFT code, r²SCAN single point with Bader charges (24 atoms, 112 k-points, spin-polarised): 48 s on 16 vCPUs (AMD EPYC)."]}}